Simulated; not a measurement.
{"formula": "SbAs2P", "space_group": "Pm", "property": "relaxed structure and formation energy", "method": {"name": "r²SCAN+rVV10", "program": "dft", "known_error": "On layered crystals in our tests, it missed measured formation enthalpies by 0.08 eV per atom and volumes by 1.9% on average. Its competing phases and elements may have used any of our builds. Put on one zero, their energies agreed within 0.13 meV per atom in nine of ten, but about one magnetic run in fifty ended in another state."}, "notes": ["The values with spin–orbit coupling rest on a further run, with no atom moved. All the others leave it out.", "The hull is built from a list of measured and predicted phases of these elements, in the same method. Most of those were relaxed by a learned potential and then loosely by DFT, which in a few left the potential's cell as it was.", "The states at the Fermi level are averaged over about 0.1 eV.", "A label such as As1 counts that element's sites, in the structure's order.", "Our list of phases has no other structure of this formula, so none was compared."], "structure": {"cell": {"a": 4.388, "b": 3.755, "c": 6.007, "beta": 105.59}, "sites": [["Sb", "1a", 0, 0, 0], ["As", "1a", 0.0346, 0, 0.5583], ["As", "1b", 0.4121, 0.5, 0.5507], ["P", "1b", 0.403, 0.5, 0.1535]], "relaxed_in": "r²SCAN+rVV10", "before_relaxation": {"source": "a calculated one from the Alexandria database", "space_group": "Pm", "cell": {"a": 4.333, "b": 3.816, "c": 6.053, "beta": 101.19}, "sites": [["Sb", "1a", 0, 0, 0], ["As", "1a", 0.0323, 0, 0.5521], ["As", "1b", 0.4173, 0.5, 0.5241], ["P", "1b", 0.4071, 0.5, 0.1264]]}}, "values": {"formation_energy_eV_per_atom": 0.083, "energy_above_hull_meV_per_atom": 88, "cohesive_energy_eV_per_atom": 3.03, "band_gap_eV": 0.0, "states_at_fermi_level_per_eV_per_atom": 0.1, "unenhanced_sommerfeld_coefficient_mJ_per_K2_per_mol_of_atoms": 0.23, "density_g_per_cm3": 5.27, "volume_Å3_per_atom": 23.84, "magnetic_order": "none", "formation_energy_with_spin_orbit_eV_per_atom": 0.086, "band_gap_with_spin_orbit_eV": 0.0, "states_at_fermi_level_with_spin_orbit_per_eV_per_atom": 0.1, "dimensions_of_bonding": 2, "is_polar": true, "nearest_neighbours_Å": {"As–P": 2.38, "As–As": 2.51, "Sb–P": 2.57}, "neighbours": {"Sb": "2 P at 2.57 Å and 2 As at 2.70 and 3.32 Å [SbP₂As trigonal pyramid; 4 more As at 3.70 to 3.81 Å]", "As1": "2 As at 2.51 Å and 2 Sb at 2.70 and 3.32 Å", "As2": "1 P at 2.38 Å and 2 As at 2.51 Å", "P": "1 As at 2.38 Å and 2 Sb at 2.57 Å"}, "shortest_distances_of_other_pairs_Å": {"Sb–Sb": 3.76}, "lowest_mixture_of_other_formulas": [{"formula": "SbAs", "space_group": "R3m", "share_of_atoms": 0.5, "formation_energy_eV_per_atom": -0.011, "structure_is_from": "the Materials Project"}, {"formula": "As", "share_of_atoms": 0.25}, {"formula": "P", "share_of_atoms": 0.25}], "energy_above_that_mixture_meV_per_atom": 88}, "notes_on_the_results": {"notes": ["DFT reaches this structure both by itself and after a learned potential has taken the relaxation's first steps. No distortion of lower symmetry was looked for, except any that an order of spins or orbitals brings, so the crystal may be unstable against one.", "The strongest bonds, judged by their lengths, form layers, and the shortest contact between those is As–As at 3.31 Å.", "The formation energy is relative to rhombohedral Sb, grey As and black P (measured enthalpies usually start from red P or else from white P, which lies higher).", "No moments survive from a start with parallel spins.", "It has no gap, as the valence and conduction bands overlap, by at least 0.40 eV.", "With spin–orbit coupling it has no gap, as the valence and conduction bands overlap by at least 0.48 eV. Without it there is none, as they overlap by at least 0.40 eV. The two overlaps come from different k-points, so a change in them needn't all be the coupling's."]}, "run_times": {"relaxation_and_ground_state": ["The learned potential PET-MAD, first guess at the structure, which DFT may not use (4 atoms): 15 s on 4 vCPUs (AMD EPYC).", "r²SCAN+rVV10 single point, 4 runs (4 atoms): from 8 s (90 k-points, spin-polarised) to 15 s (336 k-points, spin-polarised, light settings) on 4 vCPUs, summing to 40 s.", "r²SCAN+rVV10 relaxation, 3 runs (4 atoms): from 12 s (90 k-points, 7 steps) to 15 s (160 k-points, 12 steps) on 4 vCPUs, summing to 39 s.", "r²SCAN+rVV10 relaxation, 2 runs (4 atoms): 14 s (384 k-points, 10 steps) and 72 s (2,244 k-points, 8 steps) on 16 vCPUs.", "r²SCAN+rVV10 single point with band energies, 2 runs (4 atoms, 486 k-points): 7 s (bands at 609 k-points) and 21 s (bands at 2,118 k-points) on 16 vCPUs (AMD EPYC).", "r²SCAN+rVV10 single point with band energies (4 atoms, 486 k-points, bands at 35 k-points): 13 s on 4 vCPUs (AMD EPYC).", "r²SCAN+rVV10 single point with density of states (4 atoms, 1,400 k-points): 17 s on 16 vCPUs (AMD EPYC).", "r²SCAN+rVV10+SOC single point with density of states (4 atoms, 1,400 k-points): 31 s on 16 vCPUs (AMD EPYC).", "r²SCAN+rVV10+SOC single point with band energies (4 atoms, 1,400 k-points, bands at 16 k-points): 34 s on 16 vCPUs (AMD EPYC).", "Together these used 59 vCPU-minutes."]}}